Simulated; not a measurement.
{"formula": "Y2SnS4", "space_group": "C2/m", "property": "band gap under pressure", "method": {"name": "r²SCAN+rVV10, from cells of slightly less and more volume with the shape and atoms relaxed, at 0 K", "program": "dft", "known_error": "In our tests of r²SCAN on nine mostly stiff crystals without moments, the gap's dE/d ln V was on average 1.0 eV from the measured one and its dE/dP 7 meV per GPa, though a soft crystal's error per GPa can be many times that."}, "notes": ["The slopes leave out spin–orbit coupling, which can change them."], "caution": "The crystal's structure or ground state is in some doubt; see the notes after the results.", "values": {"gap_slope_with_pressure_meV_per_GPa": -85.9, "gap_slope_with_log_volume_eV": 4.39, "least_direct_gap_slope_with_log_volume_eV": 4.68, "hydrostatic_bulk_modulus_GPa": 51.1}, "structure": {"cell": {"a": 14.797, "b": 3.983, "c": 6.877, "beta": 115.49}, "sites": [["Y", "4i", 0.2731, 0, 0.2809], ["Sn", "2a", 0, 0, 0], ["S", "4i", 0.1323, 0, 0.4502], ["S", "4i", 0.3547, 0, 0.9963]], "relaxed_in": "r²SCAN+rVV10", "starting_structure": "a calculated one from the Alexandria database"}, "ground_state": {"method": "r²SCAN+rVV10", "program": "dft", "energy_above_hull_meV_per_atom": 97, "band_gap_eV": 1.1, "band_gap_with_spin_orbit_eV": 1.08, "magnetic_order": "none"}, "notes_on_the_results": {"notes": ["With 2% less and more volume (steps of 0.02 in ln V), and the shape and atoms relaxed, the pressure changes by +1.06 and −0.98 GPa, which is a bulk modulus of 51.1 GPa. Each 1% of volume changes a by 0.57%, b by 0.22% and c by 0.26%, and the angles too.", "The r²SCAN+rVV10 gap changes by −87 meV when squeezed and by +88 meV when stretched, so dE/d ln V is 4.39 eV and dE/dP is −85.9 meV per GPa.", "The least direct gap changes by −95 meV when squeezed and by +92 meV when stretched, so its dE/d ln V is 4.68 eV and its dE/dP is −91.7 meV per GPa.", "The remaining notes are on the crystal's structure and ground state.", "At its size, the gap in r²SCAN+rVV10 is typically 20 to 40% too narrow, by our tests, and can be under half the real one."]}, "run_times": {"this_property": ["r²SCAN+rVV10 relaxation in a fixed cell, 7 runs (7 atoms, 240 k-points): from 7 s (3 steps) to 13 s (5 steps) on 16 vCPUs (AMD EPYC), summing to 63 s.", "r²SCAN+rVV10 single point with band energies, 3 runs (7 atoms, 48 k-points, bands at 64 k-points): 9 s each on 4 vCPUs (AMD EPYC), summing to 27 s.", "Together these used 19 vCPU-minutes."]}}